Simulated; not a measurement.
{"series": "A metal's adatom takes a ligand from the terrace and desorbs (the metal and its face: Re on Re(0001); the element that it takes: Cl; its other ligands, which are O atoms: 0; the atoms of that element on the cell's terrace: 4)", "what_changes": "the atoms of that element that it already has", "about": "These values are gathered from the members' own records, and the series may have further members that aren't given here. A pair of members is compared in the methods that have both. The methods disagree on it if two put it in opposite orders, each by more than any stated margin, and it's otherwise too close to tell if one is within that margin. Signs are counted likewise. A percentage is null where the mean size is within the margin. Agreement between methods doesn't show that they're right.", "quantities": [{"quantity": "the barrier to the ligand's uptake, from the lowest earlier minimum, in eV", "methods_and_checks": ["Plane-wave PAW DFT on slabs in the DFT code, with no zero-point terms. A learned potential proposed the structures, r²SCAN+rVV10 converged them, and any other method is a single point on those. This sort of step hasn't been checked against measurements. In a related check of 14 measured bonds of H, O, Cl and I atoms to metals, r²SCAN+rVV10 overbound by a mean 12% (28% in the four with a halogen), where RPBE erred by 5%. RPBE has no dispersion term, so can put a state that dispersion binds, as it does a large adsorbed molecule, far too high. The methods' agreement is therefore also counted without it. Each member's path starts from just one arrangement. So a difference of several tenths of an eV, or as much as a barrier itself, may only reflect the side from which the ligand comes, or a missed path."], "members": [{"member": "1", "note": "Its own record lists a doubt. The barrier counts from before a move of 2.4 Å to the path's start, whose own saddle wasn't located. ", "r²SCAN+rVV10": 0.66, "rev-vdW-DF2": 0.59, "RPBE": 0.57}, {"member": "2", "note": "Only a part of the step has a saddle. One of its adsorbed product's ligands still sits in a hollow of the terrace."}, {"member": "3", "note": "Its own record lists a doubt. Its path ends 0.15 eV above the lowest adsorbed product found.", "r²SCAN+rVV10": 0.61, "rev-vdW-DF2": 0.54, "RPBE": 0.58}, {"member": "4", "note": "Its own record lists a doubt. The barrier counts from before a move of 3.4 Å to the path's start, whose own saddle wasn't located. ", "r²SCAN+rVV10": 0.8, "rev-vdW-DF2": 0.64, "RPBE": 0.64}], "agreement": {"margin": 0.03, "all methods but RPBE": {"on_each_member's_sign": {"agree": 3, "disagree": 0}, "on_each_pair's_order": {"agree": 3, "disagree": 0}}, "all methods": {"on_each_member's_sign": {"agree": 3, "disagree": 0}, "on_each_pair's_order": {"agree": 2, "disagree": 0, "too_close_to_tell": 1}}, "rev-vdW-DF2 against r²SCAN+rVV10": {"on_each_member's_sign": {"agree": 3, "disagree": 0}, "on_each_pair's_order": {"agree": 3, "disagree": 0}, "mean_difference": -0.1, "mean_absolute_difference_as_percent_of_the_mean_size": 14.5, "mean_absolute_difference_in_changes_between_members_as_percent_of_their_mean_size": 47.4}, "RPBE against r²SCAN+rVV10": {"on_each_member's_sign": {"agree": 3, "disagree": 0}, "on_each_pair's_order": {"agree": 2, "disagree": 0, "too_close_to_tell": 1}, "mean_difference": -0.0933, "mean_absolute_difference_as_percent_of_the_mean_size": 13.5, "mean_absolute_difference_in_changes_between_members_as_percent_of_their_mean_size": 68.4}}}, {"quantity": "the reaction energy of the ligand's uptake, to the lowest adsorbed product found, in eV", "methods_and_checks": ["Plane-wave PAW DFT on slabs in the DFT code, with no zero-point terms. A learned potential proposed the structures, r²SCAN+rVV10 converged them, and any other method is a single point on those. This sort of step hasn't been checked against measurements. In a related check of 14 measured bonds of H, O, Cl and I atoms to metals, r²SCAN+rVV10 overbound by a mean 12% (28% in the four with a halogen), where RPBE erred by 5%. RPBE has no dispersion term, so can put a state that dispersion binds, as it does a large adsorbed molecule, far too high. The methods' agreement is therefore also counted without it."], "members": [{"member": "1", "note": "Its own record lists a doubt.", "r²SCAN+rVV10": -0.02, "rev-vdW-DF2": -0.08, "RPBE": 0.03}, {"member": "2", "note": "Its own record lists a doubt. One of its adsorbed product's ligands still sits in a hollow of the terrace.", "r²SCAN+rVV10": 0.87, "rev-vdW-DF2": 0.78, "RPBE": 0.52}, {"member": "3", "note": "Its own record lists a doubt.", "r²SCAN+rVV10": 0.3, "rev-vdW-DF2": 0.28, "RPBE": 0.45}, {"member": "4", "note": "Its own record lists a doubt.", "r²SCAN+rVV10": 0.58, "rev-vdW-DF2": 0.45, "RPBE": 0.46}], "agreement": {"margin": 0.03, "all methods but RPBE": {"on_each_member's_sign": {"agree": 3, "disagree": 0, "too_close_to_tell": 1}, "on_each_pair's_order": {"agree": 6, "disagree": 0}}, "all methods": {"on_each_member's_sign": {"agree": 3, "disagree": 0, "too_close_to_tell": 1}, "on_each_pair's_order": {"agree": 5, "disagree": 0, "too_close_to_tell": 1}}, "rev-vdW-DF2 against r²SCAN+rVV10": {"on_each_member's_sign": {"agree": 3, "disagree": 0, "too_close_to_tell": 1}, "on_each_pair's_order": {"agree": 6, "disagree": 0}, "mean_difference": -0.075, "mean_absolute_difference_as_percent_of_the_mean_size": 16.9, "mean_absolute_difference_in_changes_between_members_as_percent_of_their_mean_size": 12.2}, "RPBE against r²SCAN+rVV10": {"on_each_member's_sign": {"agree": 3, "disagree": 0, "too_close_to_tell": 1}, "on_each_pair's_order": {"agree": 5, "disagree": 0, "too_close_to_tell": 1}, "mean_difference": -0.0675, "mean_absolute_difference_as_percent_of_the_mean_size": 37.9, "mean_absolute_difference_in_changes_between_members_as_percent_of_their_mean_size": 56.6}}}, {"quantity": "the desorption energy of the lowest adsorbed product found, in eV", "methods_and_checks": ["Plane-wave PAW DFT on slabs in the DFT code, with no zero-point terms. A learned potential proposed the structures, r²SCAN+rVV10 converged them, and any other method is a single point on those. This sort of step hasn't been checked against measurements. In a related check of 14 measured bonds of H, O, Cl and I atoms to metals, r²SCAN+rVV10 overbound by a mean 12% (28% in the four with a halogen), where RPBE erred by 5%. RPBE has no dispersion term, so can put a state that dispersion binds, as it does a large adsorbed molecule, far too high. The methods' agreement is therefore also counted without it."], "members": [{"member": "1", "note": "Its own record lists a doubt.", "r²SCAN+rVV10": 5.91, "rev-vdW-DF2": 6.25, "RPBE": 4.49}, {"member": "2", "note": "Its own record lists a doubt. One of its adsorbed product's ligands still sits in a hollow of the terrace.", "r²SCAN+rVV10": 5.39, "rev-vdW-DF2": 5.49, "RPBE": 3.61}, {"member": "3", "note": "Its own record lists a doubt.", "r²SCAN+rVV10": 5.36, "rev-vdW-DF2": 5.2, "RPBE": 2.88}, {"member": "4", "note": "Its own record lists a doubt.", "r²SCAN+rVV10": 5.52, "rev-vdW-DF2": 5.12, "RPBE": 2.74}], "agreement": {"margin": 0.03, "all methods but RPBE": {"on_each_member's_sign": {"agree": 4, "disagree": 0}, "on_each_pair's_order": {"agree": 3, "disagree": 2, "too_close_to_tell": 1}}, "all methods": {"on_each_member's_sign": {"agree": 4, "disagree": 0}, "on_each_pair's_order": {"agree": 3, "disagree": 2, "too_close_to_tell": 1}}, "rev-vdW-DF2 against r²SCAN+rVV10": {"on_each_member's_sign": {"agree": 4, "disagree": 0}, "on_each_pair's_order": {"agree": 3, "disagree": 2, "too_close_to_tell": 1}, "mean_difference": -0.03, "mean_absolute_difference_as_percent_of_the_mean_size": 4.5, "mean_absolute_difference_in_changes_between_members_as_percent_of_their_mean_size": 139.3}, "RPBE against r²SCAN+rVV10": {"on_each_member's_sign": {"agree": 4, "disagree": 0}, "on_each_pair's_order": {"agree": 3, "disagree": 2, "too_close_to_tell": 1}, "mean_difference": -2.11, "mean_absolute_difference_as_percent_of_the_mean_size": 38.1, "mean_absolute_difference_in_changes_between_members_as_percent_of_their_mean_size": 268.5}}}, {"quantity": "the reaction energy, to the product in the gas, in eV", "methods_and_checks": ["Plane-wave PAW DFT on slabs in the DFT code, with no zero-point terms. A learned potential proposed the structures, r²SCAN+rVV10 converged them, and any other method is a single point on those. This sort of step hasn't been checked against measurements. In a related check of 14 measured bonds of H, O, Cl and I atoms to metals, r²SCAN+rVV10 overbound by a mean 12% (28% in the four with a halogen), where RPBE erred by 5%. RPBE has no dispersion term, so can put a state that dispersion binds, as it does a large adsorbed molecule, far too high. The methods' agreement is therefore also counted without it."], "members": [{"member": "1", "note": "Its own record lists a doubt.", "r²SCAN+rVV10": 5.89, "rev-vdW-DF2": 6.17, "RPBE": 4.53}, {"member": "2", "note": "Its own record lists a doubt. One of its adsorbed product's ligands still sits in a hollow of the terrace.", "r²SCAN+rVV10": 6.26, "rev-vdW-DF2": 6.26, "RPBE": 4.14}, {"member": "3", "note": "Its own record lists a doubt.", "r²SCAN+rVV10": 5.66, "rev-vdW-DF2": 5.49, "RPBE": 3.33}, {"member": "4", "note": "Its own record lists a doubt.", "r²SCAN+rVV10": 6.09, "rev-vdW-DF2": 5.57, "RPBE": 3.19}], "agreement": {"margin": 0.03, "all methods but RPBE": {"on_each_member's_sign": {"agree": 4, "disagree": 0}, "on_each_pair's_order": {"agree": 5, "disagree": 1}}, "all methods": {"on_each_member's_sign": {"agree": 4, "disagree": 0}, "on_each_pair's_order": {"agree": 3, "disagree": 3}}, "rev-vdW-DF2 against r²SCAN+rVV10": {"on_each_member's_sign": {"agree": 4, "disagree": 0}, "on_each_pair's_order": {"agree": 5, "disagree": 1}, "mean_difference": -0.102, "mean_absolute_difference_as_percent_of_the_mean_size": 4.1, "mean_absolute_difference_in_changes_between_members_as_percent_of_their_mean_size": 128.5}, "RPBE against r²SCAN+rVV10": {"on_each_member's_sign": {"agree": 4, "disagree": 0}, "on_each_pair's_order": {"agree": 3, "disagree": 3}, "mean_difference": -2.18, "mean_absolute_difference_as_percent_of_the_mean_size": 36.4, "mean_absolute_difference_in_changes_between_members_as_percent_of_their_mean_size": 241.5}}}]}